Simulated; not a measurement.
{"formula": "Ti2Pd2AlSb", "space_group": "I-42d", "property": "point defect", "of": {"defect": "Sb vacancy"}, "method": {"name": "r²SCAN supercell at one k-point, searched from several starting structures in PBEsol, corrected for its size, and set against HSE06's band edges", "program": "VASP 6.6.1, with our DFT code for the band edges and the permittivity, and pydefect 0.10.1 for the correction"}, "notes": ["Charges from +3 to −3 were calculated, in a supercell of 60 atoms whose images lie 11.4 Å apart. There, at one mean-value k-point, away from Γ, VASP relaxed 17 defect structures with PBEsol, and then, with r²SCAN, the best at each charge that the defect held. A relaxation stops, often at its first step in the second functional, once it is predicted to gain under 4 meV more in the first or 8 meV in the second, and that gain is counted. One that runs out of steps may have up to 50 meV left. The size correction (after Kumagai and Oba) uses a static permittivity of 27 to 28 by axis.", "The remaining notes are on the crystal's structure and ground state.", "In an intermetallic compound, boride, carbide or silicide of a transition metal, the gap in r²SCAN can be too wide as well as too narrow."], "caution": "Some of these results are doubtful; see the notes after them.", "values": {"host_band_gap_eV": 0.86, "stable_charges": [1, 0, -1, -2], "transition_levels": [{"charges": "+1/0", "above_valence_band_eV": 0.54, "below_conduction_band_eV": 0.33}, {"charges": "0/-1", "above_valence_band_eV": 0.66, "below_conduction_band_eV": 0.21}, {"charges": "-1/-2", "above_valence_band_eV": 0.8, "below_conduction_band_eV": 0.07}], "formation_energy_with_fermi_level_at_valence_band_top_eV": {"+1": 2.99, "0": 3.52, "-1": 4.18, "-2": 4.97, "-3": 6.09}, "formation_energy_with_fermi_level_in_mid_gap_eV": 3.42, "growth_for_these_energies": {"favours_the_defect": "most", "chemical_potentials_from_elements_at_0_K_eV": {"Sb": -0.69}, "in_equilibrium_with": ["the phases into which the crystal would decompose, in its place", "solid PdAl from the Materials Project", "solid Pd₂TiAl from the Materials Project", "solid Ti₁₀PdSb₅ (structure by analogy)", "solid Ti₃Pd₄Sb₄ from OQMD"]}, "unpaired_electrons": {"+1": 0, "0": 1, "-1": 2, "-2": 3}, "capture_of_a_carrier": {"charge_before": 0, "captures": "hole", "zero_phonon_line_eV": 0.54, "relaxation_energy_eV": 0.06, "mean_phonon_energy_meV": null, "huang_rhys_factor": null, "classical_barrier_to_nonradiative_capture_eV": null, "emission_peak_if_radiative_eV": 0.48, "emission_width_at_300_K_eV": 0.13}}, "structure": {"cell": {"a": 6.075, "c": 12.145}, "sites": [["Ti", "8c", 0, 0, 0.2448], ["Pd", "8d", 0.2383, 0.25, 0.125], ["Al", "4a", 0, 0, 0], ["Sb", "4b", 0, 0, 0.5]], "relaxed_in": "r²SCAN", "starting_structure": "a calculated one from the Open Quantum Materials Database"}, "ground_state": {"method": "r²SCAN", "program": "our DFT code", "energy_above_hull_meV_per_atom": 59, "magnetic_order": "none"}, "notes_on_the_results": {"notes": ["Aligned by the mean electrostatic potential, HSE06's valence-band top lies 0.18 eV below r²SCAN's, and its conduction-band bottom level with r²SCAN's, whose gap is 0.68 eV with the supercell's settings. These values leave out spin–orbit coupling, which narrows the ground state's gap by 0.03 eV. Unless it is said below, a deep level stays put while those edges move, so its depth changes by that edge's shift.", "At a charge of +1, its 4 nearest Pd (at first 2.67 Å away) move about 0.1 Å inwards, and its 6 nearest Ti (at first 3.04 to 3.10 Å away) move about 0.05 Å outwards. At a charge of 0, with one unpaired electron and 80% of the atoms' spin on six Ti, its 4 nearest Pd (at first 2.67 Å away) move about 0.1 Å inwards, and its 6 nearest Ti (at first 3.04 to 3.10 Å away) move by under 0.05 Å on average. At a charge of −1, with two unpaired electrons and 70% of the atoms' spin on five Ti, its 4 nearest Pd (at first 2.67 Å away) move about 0.05 Å inwards, and its 6 nearest Ti (at first 3.04 to 3.10 Å away) move by under 0.05 Å on average. At a charge of −2, with three unpaired electrons and 77% of the atoms' spin on six Ti, its 4 nearest Pd (at first 2.67 Å away) move about 0.05 Å inwards, and its 6 nearest Ti (at first 3.04 to 3.10 Å away) move about 0.05 Å inwards.", "These energies put the crystal 59 meV per atom above its competing phases of other formulas, so it is taken as level with them, which narrows the chemical potentials' range or fixes them.", "At a charge of 0 the defect can capture a hole from the valence-band top, which frees 0.54 eV. The atoms then move, by 1.3 amu^½ Å in mass-weighted distance, and give 0.06 eV to phonons, so the emission peaks at 0.48 eV. They relax too little within the cell for the phonons' energy to be told from noise, but by a classical estimate the band is 0.13 eV wide at half its height at 300 K. As it came, that energy is 19 meV, for a Huang–Rhys factor of 3.0, which is only for information. The two states' parabolas cross 0.99 eV up, which is the classical barrier to capture without light. Any error in HSE06's gap passes into these energies. With so little relaxation the barrier can't be told from noise either. In our tests in GaN, this method's emission peaks were 0.15 to 0.9 eV too low.", "That near the conduction-band bottom, and at so high a charge, (−1/−2) may not lie in the gap at all, given the error of the correction for the cell's size.", "No growth is in equilibrium with so unstable a crystal. Its own atoms' chemical potentials are on average 0.06 eV higher than those that are used, and one element's may be many times that, which would shift the formation energies, but not the levels.", "The charges 0 and −1 are stable by 0.07 eV at most, which is within this method's error, so they may not all be stable. Each charge's spin was chosen at a k-point that splits degenerate levels, and in PBEsol unless another came close there, so a higher one may be the true one."], "on_the_method": {"known_error": "This sort of defect wasn't checked systematically, but donors' levels deeper than 0.1 eV were 0.4 eV from measured ones on average, and anion vacancies' 0.6 eV; formation energies were 0.5 eV off for Schottky and Frenkel pairs, nearly all in halides, and a like calculation of neutral oxygen vacancies was 0.8 eV off."}}, "run_times": {"this_property": ["Our DFT code, r²SCAN single point (12 atoms, 75 k-points): 6 s on 4 vCPUs (AMD EPYC).", "Our DFT code, HSE06 single point with band energies (12 atoms, 75 k-points, bands at 2 k-points): 3.9 min on 16 vCPUs (Intel Xeon).", "Our DFT code, r²SCAN single point with band energies (12 atoms, 75 k-points, bands at 4 k-points): 15 s on 4 vCPUs (Intel Xeon).", "Our DFT code, r²SCAN DFPT Γ-point phonons, permittivity and Born charges with their ground state (12 atoms, 200 k-points, further k-points of its own for the field's response): 2.5 min on 16 vCPUs (Intel Xeon).", "pydefect, finite-size charge corrections, 21 runs: 2 to 4 s each on 4 vCPUs, summing to 48 s.", "Its runs, timed or not, include those on the perfect crystal, and any on an element, but not those behind its hull of competing phases."]}}